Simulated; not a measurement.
{"formula": "Co3TeO8", "space_group": "P6_3mc", "property": "phonon spectrum", "method": {"name": "harmonic phonons by finite displacements in r²SCAN+U", "program": "The DFT code for the forces and phonopy 4.13 for the interpolation, with our own scripts for the force constants and sums", "known_error": "In our tests of r²SCAN on magnetic insulators, mostly with a U, the highest optical frequency at Γ, without any longitudinal shift, was typically 1% from the measured one and at worst 35% (17 crystals), and the entropy, which lacks the spins' part, up to 22% too low (4)."}, "notes": ["The force constants are from frozen waves at 4 distinct wavevectors, on a superlattice that is at least 11 Å across.", "The LO–TO splitting is from Born charges and ε∞ found by perturbation theory with PBEsol+U, on the crystal as relaxed in PBEsol+U, with a U of 3.32 eV on Co, so the longitudinal modes and the highest frequency are less sure than the rest.", "The sums over the modes are given whether or not the crystal survives to each temperature, and leave out anharmonicity, thermal expansion and the spins' part.", "An instability between the calculated wavevectors could be missed, as could a weak one to a uniform strain.", "The Debye temperature is that of a Debye spectrum with the same mean frequency, and can lie far from the usual one, which rests on the sound waves.", "The dispersion's lines are in the reciprocal axes of the conventional cell, and run from Γ up to the wave that doubles the primitive cell. A point with * is interpolated, which is least sure for the lowest branches, and can make a real mode imaginary. At ζ = 0 the longitudinal modes have their shift for that direction.", "The values leave out spin–orbit coupling.", "The remaining notes are on the crystal's structure and ground state.", "r²SCAN+U can choose the wrong magnetic order, or give one to a crystal that really has none."], "caution": "The crystal's structure or ground state is in some doubt; see the notes after the results.", "structure": {"cell": {"a": 5.641, "c": 8.897}, "sites": [["Co", "6c", 0.1702, 0.8298, 0], ["Te", "2b", "1/3", "2/3", 0.2766], ["O", "2a", 0, 0, 0.0889], ["O", "2b", "1/3", "2/3", 0.896], ["O", "6c", 0.1628, 0.8372, 0.3804], ["O", "6c", 0.4833, 0.5167, 0.1238]], "relaxed_in": "r²SCAN+U (U = 2.3 eV on Co)", "starting_structure": "a calculated one from the Alexandria database"}, "values": {"has_imaginary_modes": false, "highest_frequency_cm-1": 755, "optical_frequencies_at_gamma_cm-1": [114, 114, 171, 171, 202, 209, 209, 213, 227, 254, 259, 259, 282, 282, 291, 320, 320, 334, 334, 359, 363, 363, 364, 365, 365, 461, 471, 471, 472, 474, 475, 481, 481, 482, 496, 497, 497, 504, 504, 526, 541, 544, 544, 550, 550, 555, 555, 559, 564, 564, 593, 593, 596, 598, 598, 627, 627, 627, 627, 633, 639, 650, 651, 682, 682, 690, 690, 717, 754], "frequencies_at_zone_boundary_cm-1": {"A": [70, 70, 70, 70, 120, 120, 198, 198, 198, 198, 221, 221, 266, 266, 266, 266, 301, 301, 329, 329, 329, 329, 363, 363, 364, 364, 364, 364, 466, 466, 474, 474, 474, 474, 476, 476, 492, 492, 502, 502, 502, 502, 534, 534, 547, 547, 547, 547, 561, 561, 561, 561, 596, 596, 596, 596, 596, 596, 627, 627, 627, 627, 636, 636, 651, 651, 686, 686, 686, 686, 752, 752], "L": [110, 110, 126, 126, 169, 169, 178, 178, 224, 224, 240, 240, 247, 247, 277, 277, 283, 283, 302, 302, 310, 310, 339, 339, 346, 346, 374, 374, 432, 432, 469, 469, 496, 496, 497, 497, 523, 523, 530, 530, 539, 539, 541, 541, 548, 548, 550, 550, 561, 561, 564, 564, 575, 575, 584, 584, 591, 591, 604, 604, 623, 623, 642, 642, 648, 648, 682, 682, 710, 710, 720, 720], "M": [117, 123, 124, 136, 155, 165, 171, 174, 209, 234, 243, 244, 246, 257, 271, 271, 283, 296, 301, 303, 307, 311, 336, 337, 341, 353, 365, 385, 426, 433, 465, 469, 490, 498, 500, 503, 519, 523, 528, 529, 534, 541, 545, 546, 546, 550, 551, 553, 558, 562, 563, 568, 570, 576, 580, 587, 588, 599, 602, 607, 613, 631, 636, 646, 647, 652, 678, 685, 706, 713, 718, 722]}, "dispersion_cm-1": {"(ζ, 0, 0)": {"ζ = 0": [0, 0, 0, 114, 114, 171, 171, 202, 209, 213, 218, 227, 254, 259, 259, 282, 283, 291, 320, 322, 334, 334, 359, 363, 363, 364, 365, 365, 461, 471, 472, 474, 475, 481, 481, 482, 496, 497, 497, 504, 504, 518, 526, 541, 544, 547, 550, 550, 555, 559, 564, 564, 572, 593, 593, 596, 598, 598, 627, 627, 627, 633, 636, 639, 650, 651, 682, 690, 690, 697, 717, 754], "ζ = 1/4*": [66, 66, 114, 131, 140, 164, 179, 195, 196, 219, 229, 235, 239, 256, 272, 273, 278, 290, 319, 325, 325, 333, 340, 343, 349, 359, 364, 373, 452, 452, 460, 472, 484, 486, 498, 500, 503, 505, 507, 521, 526, 527, 528, 537, 544, 550, 551, 557, 558, 558, 562, 563, 573, 581, 585, 595, 599, 601, 616, 619, 623, 627, 637, 645, 648, 650, 680, 688, 700, 706, 715, 737], "ζ = 1/2": [117, 123, 124, 136, 155, 165, 171, 174, 209, 234, 243, 244, 246, 257, 271, 271, 283, 296, 301, 303, 307, 311, 336, 337, 341, 353, 365, 385, 426, 433, 465, 469, 490, 498, 500, 503, 519, 523, 528, 529, 534, 541, 545, 546, 546, 550, 551, 553, 558, 562, 563, 568, 570, 576, 580, 587, 588, 599, 602, 607, 613, 631, 636, 646, 647, 652, 678, 685, 706, 713, 718, 722]}, "(ζ, ζ, 0)": {"ζ = 0": [0, 0, 0, 114, 114, 171, 171, 202, 209, 213, 218, 227, 254, 259, 259, 282, 283, 291, 320, 322, 334, 334, 359, 363, 363, 364, 365, 365, 461, 471, 472, 474, 475, 481, 481, 482, 496, 497, 497, 504, 504, 518, 526, 541, 544, 547, 550, 550, 555, 559, 564, 564, 572, 593, 593, 596, 598, 598, 627, 627, 627, 633, 636, 639, 650, 651, 682, 690, 690, 697, 717, 754], "ζ = 1/3*": [118, 133, 133, 146, 146, 178, 187, 194, 222, 222, 240, 240, 247, 256, 257, 257, 264, 264, 307, 307, 323, 323, 342, 342, 347, 347, 376, 376, 408, 426, 477, 477, 485, 494, 507, 507, 526, 529, 529, 531, 538, 538, 540, 540, 546, 552, 557, 557, 558, 563, 563, 565, 567, 567, 581, 594, 594, 599, 609, 609, 621, 621, 627, 643, 646, 646, 682, 682, 712, 712, 712, 719], "ζ = 1/2": [117, 123, 124, 136, 155, 165, 171, 174, 209, 234, 243, 244, 246, 257, 271, 271, 283, 296, 301, 303, 307, 311, 336, 337, 341, 353, 365, 385, 426, 433, 465, 469, 490, 498, 500, 503, 519, 523, 528, 529, 534, 541, 545, 546, 546, 550, 551, 553, 558, 562, 563, 568, 570, 576, 580, 587, 588, 599, 602, 607, 613, 631, 636, 646, 647, 652, 678, 685, 706, 713, 718, 722]}, "(0, 0, ζ)": {"ζ = 0": [0, 0, 0, 114, 114, 171, 171, 202, 209, 209, 213, 227, 254, 259, 259, 282, 282, 318, 320, 320, 334, 334, 359, 363, 363, 365, 365, 366, 461, 471, 471, 472, 474, 475, 481, 481, 488, 496, 497, 497, 504, 504, 526, 541, 544, 544, 550, 550, 555, 555, 564, 564, 581, 593, 593, 596, 598, 598, 627, 627, 627, 627, 633, 639, 650, 651, 682, 682, 690, 690, 738, 754], "ζ = 1/4*": [36, 36, 62, 100, 100, 171, 182, 182, 206, 206, 216, 225, 260, 260, 276, 276, 276, 315, 323, 323, 333, 333, 361, 363, 363, 364, 364, 366, 463, 470, 472, 472, 474, 475, 478, 478, 489, 495, 499, 499, 503, 503, 528, 539, 545, 545, 549, 549, 557, 557, 563, 563, 588, 594, 594, 597, 597, 597, 627, 627, 627, 627, 634, 638, 650, 651, 683, 683, 689, 689, 743, 755], "ζ = 1/2": [70, 70, 70, 70, 120, 120, 198, 198, 198, 198, 221, 221, 266, 266, 266, 266, 301, 301, 329, 329, 329, 329, 363, 363, 364, 364, 364, 364, 466, 466, 474, 474, 474, 474, 476, 476, 492, 492, 502, 502, 502, 502, 534, 534, 547, 547, 547, 547, 561, 561, 561, 561, 596, 596, 596, 596, 596, 596, 627, 627, 627, 627, 636, 636, 651, 651, 686, 686, 686, 686, 752, 752]}}, "density_of_states": {"bin_width_cm-1": 40, "percent_of_modes": [0, 1, 3, 3, 5, 5, 7, 5, 8, 3, 2, 4, 9, 16, 11, 8, 4, 6, 2]}, "mean_frequency_cm-1": 448, "mean_frequency_by_element_cm-1": {"Co": 345, "Te": 246, "O": 512}, "debye_temperature_of_the_mean_frequency_K": 859, "widest_gap_cm-1": 26, "branch_groups": [{"branches": 28, "range_cm-1": [0, 385], "kinetic_energy_percent": {"Co": 44, "O": 37, "Te": 19}}, {"branches": 38, "range_cm-1": [408, 652], "kinetic_energy_percent": {"O": 84, "Co": 15}}, {"branches": 6, "range_cm-1": [678, 755], "kinetic_energy_percent": {"O": 94}}], "zero_point_energy_meV_per_atom": 83.3, "vibrational_free_energy_meV_per_atom": {"50 K": 83, "100 K": 83, "200 K": 78, "298 K": 67, "600 K": 3, "1000 K": -137}, "vibrational_entropy_J_per_K_mol_atoms": {"50 K": 0.4, "100 K": 2.1, "200 K": 7.4, "298 K": 13.2, "600 K": 27.2, "1000 K": 39.1}, "isochoric_heat_capacity_J_per_K_mol_atoms": {"50 K": 1.1, "100 K": 4.3, "200 K": 11.8, "298 K": 16.9, "600 K": 22.4, "1000 K": 24.0}, "isochoric_specific_heat_at_298_K_J_per_g_K": 0.469, "mean_on_site_force_constant_N_per_m": {"Co": 497, "Te": 620, "O": 267}, "rms_displacement_along_one_axis_at_298_K_Å": {"Co": 0.053, "Te": 0.05, "O": 0.066}, "rms_displacement_along_one_axis_at_0_K_Å": {"Co": 0.033, "Te": 0.027, "O": 0.049}, "rms_displacement_by_axis_at_298_K_Å": {"Co": {"c": 0.056, "perpendicular to c": 0.051}, "Te": {"c": 0.047, "perpendicular to c": 0.052}, "O": {"c": 0.069, "perpendicular to c": 0.064}}}, "ground_state": {"method": "r²SCAN+U", "program": "dft", "energy_above_hull_meV_per_atom": 88, "magnetic_order": "ferromagnetic", "kind_of_order_is_decided_in_this_method": false}, "notes_on_the_results": {"notes": ["The optical frequencies at Γ are without the shift of the longitudinal modes, which takes none above the highest.", "The zone's boundary is listed only where a wave doubles the cell. The softest mode there has 43% of its kinetic energy on Co, 29% on O and 29% on Te, and moves the atoms mostly perpendicular to c.", "The forces are those of its calculated ferromagnetic order at 0 K.", "The remaining notes are on the crystal's structure and ground state.", "Learned potentials relaxed some other structures of this formula and put them higher, and DFT didn't calculate them, so one may still be lower.", "The magnetic order is undecided, since the lowest states are too close to rank with confidence.", "Where the moments lie on non-metals, the gap in r²SCAN+U can be far narrower than a hybrid functional's."]}, "run_times": {"this_property": ["r²SCAN+U single point, 70 runs (spin-polarised): from 45 s (24 atoms, 384 k-points) to 11 min (48 atoms, 192 k-points) on 16 vCPUs, summing to 7.3 h.", "PBEsol+U single point, 3 runs (24 atoms, spin-polarised): from 18 s (48 k-points) to 65 s (288 k-points) on 4 vCPUs (AMD EPYC), summing to 2.0 min.", "PBEsol+U relaxation (24 atoms, 100 k-points, spin-polarised, 6 steps): 22 s on 16 vCPUs (AMD EPYC).", "PBEsol+U single point with band energies, 2 runs (24 atoms, 245 k-points, spin-polarised): 24 s (bands at 18 k-points) and 27 s (bands at 66 k-points) on 16 vCPUs (AMD EPYC).", "PBEsol+U DFPT permittivity and Born charges with their ground state (24 atoms, 245 k-points, further k-points of its own for the field's response, spin-polarised): 1.8 min on 16 vCPUs (AMD EPYC).", "phonopy, phonon spectrum and thermal properties from given force constants (24 atoms): 4 s on 4 vCPUs (AMD EPYC).", "phonopy, phonon density of states from given force constants (24 atoms): 2 s on 4 vCPUs (AMD EPYC).", "phonopy, phonon dispersion from given force constants (24 atoms): 1 s on 4 vCPUs (AMD EPYC).", "Together these used 118 vCPU-hours."]}}